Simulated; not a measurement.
{"step": "CH2CCCHCHC* + O* → CHCCCHCHC* + OH*", "face": "Rh(211)", "about": "Part of a network of reactions for the thermal atomic layer deposition of Rh on itself. The slab was cut from the crystal at rev-vdW-DF2's lattice (a = 3.811 Å), and is 8.4 Å thick, with its lowest 50% of atoms held. It has (111) terraces three atoms wide, between (100) steps. In rev-vdW-DF2's tests of this slab with Cl, CO and an adatom, a finer k-mesh than the energies' moved an energy of adsorption by up to 0.02 eV (1.3%), a wider cell (where the site was the same) by 0.006 eV (0.4%), and more held layers by 0.03 eV (1.7%), where the percentages are of those energies' mean size. The clean slab has no moment in rev-vdW-DF2, but r²SCAN+rVV10 has a magnetic state that is 2 meV an atom lower, which isn't used.", "method": "Plane-wave PAW DFT in our DFT code. rev-vdW-DF2 made the structures and vibrations, from starts that learned potentials proposed, and r²SCAN+rVV10, optB88-vdW and RPBE are single points on those structures. optB88-vdW is close kin to rev-vdW-DF2, so their agreement shows little, and RPBE has no dispersion, so it binds large fragments too weakly. A star marks what is adsorbed. Each fragment is alone in its cell on a clean face, where a film that grows is crowded and rough. Energies are electronic, with no zero-point energy unless they say so. The slab is Rh72, with its lowest 36 atoms held, in a cell of 1.07 nm² by 25 Å, with a dipole correction. Its k-mesh is 2×2 shifted for structures and 3×3 for energies, which are extrapolated from a Gaussian smearing of 0.2 eV. Each energy had a search for lower electronic states. rev-vdW-DF2's also tested for a magnet, and the other methods have spin only where it found one. Wavenumbers are with the slab held still, so by the reduced mass the stretch of a bond to one of its atoms is too low, by up to about half where that atom is much the lighter. Reactants and products are each at their lowest found, and apart, from runs that aren't among those timed here. Atoms count as bonded within 1.22 times the sum of their covalent radii plus 0.1 Å, and hollows of different stacking aren't told apart.", "search": "The learned potential PET-MAD began 18 scans and 40 guesses with the bonds half made, and refined the lowest, which it also tried at 24 other places. Another learned potential climbed from 32 copies of the lowest tops. DFT tried 3 of the lowest paths, and a lower one may exist. Moves between sites and conformers are taken to be faster than the step. One calculator jumped between all these structures, which is the likely cause of any warning on its trajectory's energy.", "known_errors": ["Against 15 barriers of small molecules on Ru, Rh, Ir and NiAl, derived from measurements (three are those of functionals that match molecular beams, one of them RPBE), the mean absolute error was 0.41 eV (46% of the mean size) in rev-vdW-DF2, 0.50 (55%) in r²SCAN+rVV10, 0.35 (39%) in optB88-vdW and 0.16 (18%) in RPBE. On average rev-vdW-DF2 put the 7 from the gas 0.56 eV (77%) too low, the 5 splittings on the surface 0.29 eV (31%) too low and the 3 recombinations 0.28 eV (22%) too high. In rev-vdW-DF2, 29 differences between them of over 0.2 eV (0.87 on average) were 58% off, and 86% had the right sign. So rev-vdW-DF2 missed our pass mark (0.2 eV and 25%, with differences under 50% off and 85% right in sign). RPBE met it. Trends between faces are barely tested. No measured case had a halogen, a precursor or a large ligand, or was on Mo or a silicide.", "A random 162 steps were searched again on PET-MAD alone, about three times as hard and from another seed. In rev-vdW-DF2 its top was over 0.1 eV lower (about 14% of a typical barrier) in 24, and that much higher in 11. Only 10 of the lower ones were converged saddles that lead to the products, and those were at most 0.5 eV lower.", "As a test of the program alone, VASP made r²SCAN+rVV10 single points on the same structures for 1099 steps of smaller fragments without spin. Its barriers differed from our DFT code's by a mean 0.004 eV (0.6% of their mean size), and by at most 0.03."], "outcome": "The top is a saddle that was converged on DFT's forces, with a negative curvature along its mode. DFT relaxations from its two sides gave the structures before and after it. Those could stop at 0.05 eV/Å, so either may be a shelf and no true minimum.", "top_above_the_reactants_eV": {"rev-vdW-DF2": 1.2, "r²SCAN+rVV10": 1.29, "optB88-vdW": 1.25, "RPBE": 1.38, "range": "0.18 eV, 14% of their mean size (0.09 eV without RPBE)"}, "reaction_energy_eV": {"rev-vdW-DF2": -0.16, "r²SCAN+rVV10": -0.21, "optB88-vdW": -0.18, "RPBE": -0.29, "range": "0.13 eV, 62% of their mean size (0.05 eV without RPBE)", "signs": "agree"}, "rates": {"about": "By transition-state theory, at kT/h over the highest in free energy of the top and the two sides, with no tunnelling, diffusion or count of equivalent paths. Where two fragments meet, a constant is per site, and is to be multiplied by both coverages. The adsorbate's atoms vibrate harmonically on a rigid slab, with imaginary modes and those under 50 cm⁻¹ raised to that, which understates the entropy of what is loosely bound.", "°C": [200, 300, 400], "forward": {"rev-vdW-DF2_zero_point_change_to_the_top_eV": -0.2, "rev-vdW-DF2_prefactor_over_the_top_at_300_°C_per_s": "8.8e+12", "log10_rate_constant_per_s": {"rev-vdW-DF2": [2.2, 4.1, 5.5], "r²SCAN+rVV10": [1.2, 3.3, 4.8], "optB88-vdW": [1.6, 3.7, 5.1], "RPBE": [0.3, 2.5, 4.2], "range": [1.9, 1.6, 1.3], "range_without_RPBE": [1.0, 0.8, 0.7]}}, "backward": {"rev-vdW-DF2_zero_point_change_to_the_top_eV": -0.16, "rev-vdW-DF2_prefactor_over_the_top_at_300_°C_per_s": "2.4e+12", "log10_rate_constant_per_s": {"rev-vdW-DF2": [-0.4, 1.9, 3.5], "r²SCAN+rVV10": [-1.9, 0.6, 2.4], "optB88-vdW": [-1.2, 1.2, 2.9], "RPBE": [-3.6, -0.8, 1.2], "range": [3.2, 2.7, 2.3], "range_without_RPBE": [1.5, 1.3, 1.1]}}}, "in_rev-vdW-DF2": {"apart": {"CH2CCCHCHC*": "C to 3 Rh; C to 1 Rh (×3); C to 2 Rh (×2)", "O*": "O to 2 Rh", "CHCCCHCHC*": "C to 3 Rh (×2); C to 1 Rh; C to 2 Rh (×2)", "OH*": "O to 2 Rh"}, "along_the_path": {"before": {"eV_against_the_top_on_the_structures_mesh": -0.73, "parting_C8–H9_Å": 1.1, "forming_H9–O11_Å": 2.45, "bonded": "C to 3 Rh; C to 2 Rh (×3); C to 1 Rh (×2); O to 2 Rh"}, "top": {"eV_against_the_top_on_the_structures_mesh": 0.0, "parting_C8–H9_Å": 1.37, "forming_H9–O11_Å": 1.27, "bonded": "C to 3 Rh; C to 1 Rh (×3); C to 2 Rh (×2); O to 2 Rh"}, "after": {"eV_against_the_top_on_the_structures_mesh": -1.11, "parting_C8–H9_Å": 3.06, "forming_H9–O11_Å": 0.98, "bonded": "C to 3 Rh; C to 1 Rh (×2); C to 2 Rh (×3); O to 2 Rh"}}, "at_the_top": {"bonds_to_the_slab_Å": {"C1–Rh(s)": [1.94, 2.0, 2.06], "C2–Rh(s)": [2.41], "C4–Rh(s)": [2.16], "C6–Rh(s)": [2.07, 2.21], "C7–Rh(s)": [2.04, 2.16], "C8–Rh(s)": [2.09], "O11–Rh(s)": [1.96, 2.01]}, "own_bonds_Å": {"C1–C2": 1.45, "C2–C4": 1.45, "C4–C6": 1.44, "C6–C7": 1.42, "C7–C8": 1.43, "C8–H9": 1.37}, "bader_charge_e": -1.32, "bader_charges_e": {"C1": -0.3, "C2": -0.08, "C4": -0.05, "C6": -0.19, "C7": -0.21, "C8": -0.23, "O11": -0.83}, "work_function_eV": {"clean": 5.15, "with_it": 4.76}, "d_band_centre_of_the_bonded_atoms_when_clean_eV": -1.76, "largest_move_of_a_slab_atom_Å": 0.25, "wavenumbers_cm-1": "1541i 150 208 230 252 305 348 381 387 399 407 465 477 504 570 625 650 729 732 807 864 978 993 1065 1101 1118 1250 1282 1302 1413 2957 3017 3050", "structure_Å": "C1 0.00 0.00 0.09; C2 -0.61 -0.56 1.27; H3 0.00 -1.01 2.07; C4 -1.87 0.08 1.59; H5 -2.28 0.07 2.61; C6 -2.31 1.02 0.59; C7 -2.74 2.36 0.43; C8 -3.24 3.54 1.05; H9 -4.53 3.10 1.22; H10 -2.85 3.87 2.03; O11 -5.48 2.26 1.27; Rh(s) 0.71 -1.04 -1.40; Rh(s) -1.40 0.71 -1.24; Rh(s) 1.07 1.56 -0.59; Rh(s) -0.78 -2.66 0.08; Rh(s) -2.95 -1.05 0.10; Rh(s) -3.53 2.42 -1.46; Rh(s) -1.11 3.31 -0.62; Rh(s) -3.25 4.96 -0.48; Rh(s) -4.93 0.73 0.09; Rh(s) -7.01 2.48 0.07"}}, "run_times": ["a search for a fragment's poses with the learned potential PET-MAD (82 atoms): 533 s on 16 vCPUs (AMD EPYC).", "a search for a step's saddles with the learned potential PET-MAD (83 atoms): 1,329 s on 16 vCPUs (Intel Xeon).", "rev-vdW-DF2 search for a saddle and its ends in our DFT code, with the learned potential PET-MAD choosing the steps, 2 runs (83 atoms): 1,212 to 2,290 s each on 16 vCPUs (Intel Xeon).", "rev-vdW-DF2 relaxation of a slab in our DFT code (72 atoms): 34 s on 16 vCPUs (AMD EPYC).", "rev-vdW-DF2 single point on a slab in our DFT code, with a search for lower electronic states, 3 runs (72 to 83 atoms): 25 to 783 s each on 16 vCPUs (AMD EPYC, Intel Xeon).", "r²SCAN+rVV10 single point on a slab in our DFT code, with a search for lower electronic states, 2 runs (72 to 83 atoms): 122 to 535 s each on 16 vCPUs (AMD EPYC, Intel Xeon).", "optB88-vdW single point on a slab in our DFT code, with a search for lower electronic states, 2 runs (72 to 83 atoms): 38 to 132 s each on 16 vCPUs (AMD EPYC).", "RPBE single point on a slab in our DFT code, with a search for lower electronic states, 2 runs (72 to 83 atoms): 29 to 86 s each on 16 vCPUs (AMD EPYC, Intel Xeon).", "searches for saddles and their ends with a learned potential, and not DFT (83 atoms): 38 s on one shared H100.", "rev-vdW-DF2 force constants of an adsorbate by finite differences in our DFT code, 2 runs (83 atoms): 488 to 870 s each on 16 vCPUs (AMD EPYC, Intel Xeon)."]}